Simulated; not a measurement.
{"material": "amorphous SiO₂/largely crystalline HfO₂ with an oxide layer of 75% Na and 25% Li", "family": "dipole layers between amorphous silica and largely crystalline hafnia", "design": {"dopant": "Li", "codopant": "Na", "share": 75}, "added_cations_1e14_per_cm2": {"Li": 1.81, "Na": 5.44}, "method": "Learned potentials made this structure. NEP89 quenched the two films, and PET-MAD relaxed them, and then, with every mass set to 25 u, melted the middle of the stack at 5000 K, held it at 3200 K for 4.5 ps, cooled it to 1400 K in 9 ps and then to 100 K, and relaxed it. r²SCAN at 500 eV (PAW, Γ point, dipole correction) then relaxed it for up to 12 steps, towards 0.12 eV/Å. Atoms tagged 0 stayed where the potentials put them, and those tagged 2 moved as one body. The undoped stacks' and crystalline oxides' values were calculated beforehand in the DFT code, with the same PAW files. A threshold shift is the vacuum step of a blank, which is the same stack with a layer of HfO₂, less this stack's.", "check_against_measurements": "This method missed its check: for six elements, differences between mean shifts were 0.32 V off, where 0.25 was allowed and predicting no change gives 0.44. That supports a large change's direction, and not its size. The other quantities are unchecked. No measured shift was compared for Li. No measured shift was compared for Na.", "limits": "There is no silicon channel, gate metal or fixed charge, and the layer was put at the interface by hand. The potentials have no explicit long-range electrostatics. PET-MAD's energies favour large dipoles more than r²SCAN's do, so it probably exaggerates differences between layers. The slab's free faces can set its gap. The melt's height is fixed by an assumed volume for each oxide, which the added thickness mostly repeats.", "note": "This is one small glass. Its step scatters from glass to glass by 0.6 to 1.2 V, depending on the layer, so only the mean of many is a prediction. A state's shares are as the DFT code divides it among the atoms, and another division would give other shares.", "zero_of_the_shifts": "The blank only adds HfO₂ to HfO₂, which should shift nothing, yet its vacuum step lies 0.26 ± 0.05 V from that of the stack with no layer, for an unknown cause. So the zero of these shifts is unsure by about that much, and those from the blank were mostly more negative than the measured ones.", "threshold_shift_of_all_cells_V": {"mean": -1.454, "standard_error": 0.088, "cells": 125, "mean_from_the_stack_with_no_layer": -1.189}, "r2SCAN": {"vacuum_step_hafnia_less_silica_eV": -0.529, "slab_gap_eV": 4.227, "highest_filled_state_shares": {"Si": 0.05, "O": 0.94, "Hf": 0.0, "Na": 0.01, "Li": 0.0}, "lowest_empty_state_shares": {"Si": 0.0, "O": 0.42, "Hf": 0.57, "Na": 0.0, "Li": 0.0}, "threshold_shift_V": -0.944, "largest_force_left_eV_per_angstrom": 0.08, "dopants": {"Li": {"effective_coordination_number": 2.8, "oxygen_bond_angstrom": 1.901, "share_of_its_oxygens_on_Si": 0.67, "share_of_its_oxygens_on_Hf": 0.5}, "Na": {"effective_coordination_number": 4.03, "oxygen_bond_angstrom": 2.42, "share_of_its_oxygens_on_Si": 0.55, "share_of_its_oxygens_on_Hf": 0.55}}, "Si_O_Si_bridges": 44, "oxygens_on_one_Si": 8, "O_O_bonds": 0}, "structure_from_the_learned_potentials": {"cell_angstrom": [10.5, 10.5, 28.0], "elements": "Si Si O O O O O Si O O Si O O O Si O O O Si O O Si Si O O O O Si O O O O Si O Si O Si O Si O O O O O Si O Si Si Si O O Si Si O O O O O O Si O O O O O Si O Si Si O Si O O O O Hf O Hf Hf Hf O O O O O O Hf Hf Hf O O O Hf Hf Hf O O O O O Hf O O O O Hf Hf O O Hf O Hf O O O Hf Hf O O O Hf Hf O O Hf O Hf Hf O Hf O Hf O O O O O O O O O O O O O Na Li Na Na Na Li Na O Na O O", "tags": "000111010100000011001001000110110001111011011111100000000101101100010110222122122112112112122112112122221111222212121212121111222122111111112222111111111111", "positions_angstrom": [[7.484, 8.54, 6.213], [7.099, 0.85, 6.201], [1.597, 6.34, 5.87], [5.782, 1.229, 12.328], [3.663, 2.209, 13.377], [8.093, 1.562, 10.979], [4.735, 9.194, 8.879], [1.894, 9.874, 11.472], [6.748, 2.186, 5.335], [0.873, 0.65, 10.959], [2.865, 2.581, 6.338], [6.34, 3.605, 7.445], [8.898, 7.745, 6.259], [1.711, 3.65, 5.901], [1.023, 4.974, 6.512], [5.766, 0.5, 7.101], [1.995, 4.809, 11.923], [7.064, 6.364, 11.961], [5.43, 6.338, 5.976], [4.28, 2.982, 5.698], [6.506, 3.714, 11.974], [6.027, 9.98, 8.351], [9.657, 0.68, 8.031], [10.35, 3.05, 11.528], [5.428, 6.012, 7.591], [2.886, 7.628, 7.827], [1.308, 4.886, 8.114], [3.135, 2.876, 14.834], [2.174, 6.447, 10.025], [9.919, 5.189, 6.32], [6.625, 0.198, 9.61], [10.105, 5.259, 13.06], [6.574, 5.019, 8.228], [10.076, 2.051, 8.826], [5.82, 3.424, 5.904], [1.704, 2.905, 9.984], [7.125, 2.205, 12.14], [1.526, 2.716, 14.916], [3.119, 5.377, 10.85], [6.456, 7.503, 5.547], [4.079, 2.038, 10.528], [10.362, 5.437, 10.405], [7.07, 8.876, 7.761], [4.532, 5.727, 11.601], [6.131, 5.212, 11.394], [6.459, 5.001, 9.802], [0.328, 4.621, 11.796], [4.175, 1.424, 12.036], [8.031, 0.01, 10.419], [3.097, 2.569, 7.937], [2.08, 8.963, 5.741], [1.762, 10.338, 6.572], [2.645, 7.499, 6.223], [8.332, 1.097, 7.221], [2.472, 10.2, 8.015], [7.482, 9.965, 5.401], [10.321, 6.966, 8.271], [2.429, 8.999, 10.183], [4.007, 6.961, 5.533], [0.827, 5.99, 9.208], [3.325, 0.054, 12.021], [2.395, 1.121, 5.817], [9.205, 10.199, 9.256], [3.697, 4.419, 9.677], [0.201, 0.15, 6.901], [9.241, 6.435, 7.15], [7.943, 5.784, 7.841], [0.391, 2.067, 10.296], [3.154, 8.936, 8.749], [7.987, 9.308, 11.425], [3.202, 2.912, 9.483], [5.884, 4.93, 5.249], [5.553, 4.189, 20.735], [5.555, 7.689, 20.728], [8.081, 0.695, 20.929], [8.411, 7.826, 18.49], [8.078, 7.694, 20.926], [4.296, 0.689, 22.312], [3.192, 0.826, 17.973], [9.546, 4.191, 22.324], [2.826, 7.686, 20.919], [7.207, 0.958, 17.135], [2.17, 5.776, 19.084], [0.306, 0.702, 20.731], [1.484, 0.709, 17.024], [10.175, 7.198, 17.794], [4.298, 4.187, 22.318], [7.712, 1.131, 15.15], [0.575, 2.473, 16.813], [5.586, 2.441, 22.692], [4.507, 2.261, 18.586], [0.302, 4.189, 20.741], [9.547, 7.692, 22.313], [4.073, 5.935, 16.017], [5.908, 2.806, 17.176], [3.147, 2.435, 22.747], [9.662, 2.242, 18.411], [7.172, 2.601, 19.115], [0.338, 9.444, 22.675], [4.749, 4.567, 17.421], [1.715, 9.44, 21.208], [0.304, 7.688, 20.73], [2.83, 0.692, 20.922], [3.148, 9.437, 22.733], [9.562, 1.782, 15.653], [8.366, 0.802, 18.73], [3.288, 3.953, 18.768], [7.761, 5.949, 19.118], [8.397, 5.947, 22.746], [9.55, 0.693, 22.316], [5.557, 0.699, 20.733], [1.711, 2.439, 21.221], [6.473, 10.039, 14.75], [5.586, 9.44, 22.68], [2.04, 2.369, 19.067], [6.963, 5.942, 21.217], [8.534, 4.128, 18.554], [8.078, 4.192, 20.938], [7.561, 7.994, 16.733], [3.148, 5.942, 22.744], [4.658, 8.651, 18.971], [6.965, 9.444, 21.216], [6.26, 2.413, 15.231], [5.094, 7.299, 14.965], [5.875, 8.701, 16.123], [6.718, 9.259, 19.126], [4.295, 7.686, 22.307], [1.71, 5.936, 21.22], [8.399, 9.442, 22.744], [1.045, 5.831, 17.444], [0.337, 5.944, 22.692], [6.962, 2.443, 21.223], [2.829, 9.546, 19.029], [4.766, 7.334, 17.594], [9.331, 9.62, 18.652], [1.193, 9.021, 12.574], [2.208, 6.651, 16.05], [10.076, 4.453, 17.175], [4.716, 9.964, 17.332], [7.451, 4.063, 16.97], [8.399, 2.442, 22.751], [5.586, 5.94, 22.684], [0.338, 2.439, 22.695], [2.827, 4.188, 20.935], [3.845, 1.948, 16.037], [0.117, 1.558, 13.456], [8.684, 6.328, 12.702], [8.809, 4.125, 14.955], [8.194, 7.502, 10.056], [1.425, 7.091, 13.64], [5.004, 1.106, 14.666], [6.269, 8.54, 12.674], [8.115, 2.1, 13.406], [0.818, 9.186, 17.774], [2.107, 4.026, 17.148], [3.718, 4.394, 14.812]]}, "structure_after_r2SCAN": {"cell_angstrom": [10.5, 10.5, 28.0], "elements": "Si Si O O O O O Si O O Si O O O Si O O O Si O O Si Si O O O O Si O O O O Si O Si O Si O Si O O O O O Si O Si Si Si O O Si Si O O O O O O Si O O O O O Si O Si Si O Si O O O O Hf O Hf Hf Hf O O O O O O Hf Hf Hf O O O Hf Hf Hf O O O O O Hf O O O O Hf Hf O O Hf O Hf O O O Hf Hf O O O Hf Hf O O Hf O Hf Hf O Hf O Hf O O O O O O O O O O O O O Na Li Na Na Na Li Na O Na O O", "tags": "000111010100000011001001000110110001111011011111100000000101101100010110222122122112112112122112112122221111222212121212121111222122111111112222111111111111", "positions_angstrom": [[7.484, 8.54, 6.213], [7.099, 0.85, 6.201], [1.597, 6.34, 5.87], [5.816, 1.181, 12.225], [3.644, 2.134, 13.231], [8.128, 1.554, 10.911], [4.735, 9.194, 8.879], [1.905, 9.861, 11.445], [6.748, 2.186, 5.335], [0.89, 0.642, 10.939], [2.865, 2.581, 6.338], [6.34, 3.605, 7.445], [8.898, 7.745, 6.259], [1.711, 3.65, 5.901], [1.023, 4.974, 6.512], [5.766, 0.5, 7.101], [1.994, 4.795, 11.913], [7.083, 6.333, 11.962], [5.43, 6.338, 5.976], [4.28, 2.982, 5.698], [6.5, 3.68, 11.93], [6.027, 9.98, 8.351], [9.657, 0.68, 8.031], [10.36, 3.046, 11.523], [5.428, 6.012, 7.591], [2.886, 7.628, 7.827], [1.308, 4.886, 8.114], [3.093, 2.806, 14.671], [2.187, 6.427, 10.02], [9.919, 5.189, 6.32], [6.636, 0.178, 9.61], [10.116, 5.272, 13.052], [6.574, 5.019, 8.228], [10.076, 2.051, 8.826], [5.82, 3.424, 5.904], [1.715, 2.895, 9.986], [7.14, 2.181, 12.071], [1.484, 2.641, 14.733], [3.126, 5.36, 10.855], [6.456, 7.503, 5.547], [4.106, 1.959, 10.428], [10.365, 5.427, 10.398], [7.07, 8.876, 7.761], [4.546, 5.715, 11.592], [6.139, 5.193, 11.39], [6.469, 5.004, 9.797], [0.331, 4.614, 11.794], [4.214, 1.351, 11.934], [8.052, -0.015, 10.398], [3.097, 2.569, 7.937], [2.08, 8.963, 5.741], [1.762, 10.338, 6.572], [2.645, 7.499, 6.223], [8.332, 1.097, 7.221], [2.472, 10.2, 8.015], [7.482, 9.965, 5.401], [10.321, 6.966, 8.271], [2.382, 8.959, 10.156], [4.007, 6.961, 5.533], [0.831, 5.986, 9.209], [3.388, -0.033, 11.917], [2.395, 1.121, 5.817], [9.218, 10.175, 9.233], [3.714, 4.394, 9.693], [0.201, 0.15, 6.901], [9.241, 6.435, 7.15], [7.943, 5.784, 7.841], [0.398, 2.065, 10.294], [3.154, 8.936, 8.749], [8.02, 9.29, 11.412], [3.208, 2.896, 9.477], [5.884, 4.93, 5.249], [5.508, 4.098, 20.486], [5.51, 7.598, 20.479], [8.035, 0.604, 20.68], [8.377, 7.727, 18.244], [8.032, 7.603, 20.677], [4.251, 0.598, 22.063], [3.149, 0.723, 17.783], [9.501, 4.1, 22.075], [2.781, 7.595, 20.67], [7.17, 0.817, 16.946], [2.108, 5.699, 18.838], [0.26, 0.611, 20.482], [1.469, 0.595, 16.806], [10.127, 7.103, 17.517], [4.252, 4.096, 22.068], [7.684, 0.989, 14.992], [0.569, 2.369, 16.661], [5.541, 2.35, 22.443], [4.45, 2.181, 18.395], [0.257, 4.098, 20.492], [9.501, 7.601, 22.064], [4.044, 5.851, 15.803], [5.876, 2.708, 16.994], [3.102, 2.344, 22.498], [9.628, 2.155, 18.224], [7.13, 2.503, 18.875], [0.293, 9.353, 22.426], [4.725, 4.484, 17.214], [1.669, 9.349, 20.959], [0.259, 7.597, 20.481], [2.785, 0.601, 20.672], [3.102, 9.346, 22.484], [9.549, 1.603, 15.532], [8.358, 0.694, 18.518], [3.246, 3.874, 18.53], [7.736, 5.857, 18.878], [8.351, 5.856, 22.496], [9.504, 0.602, 22.066], [5.512, 0.608, 20.484], [1.665, 2.348, 20.972], [6.431, 9.918, 14.547], [5.54, 9.349, 22.43], [1.956, 2.3, 18.793], [6.917, 5.851, 20.968], [8.5, 4.029, 18.324], [8.033, 4.101, 20.689], [7.548, 7.895, 16.479], [3.102, 5.851, 22.494], [4.6, 8.547, 18.748], [6.92, 9.353, 20.967], [6.22, 2.256, 15.066], [5.069, 7.208, 14.756], [5.841, 8.601, 15.929], [6.68, 9.143, 18.876], [4.25, 7.596, 22.058], [1.665, 5.845, 20.971], [8.354, 9.352, 22.495], [1.004, 5.744, 17.19], [0.291, 5.853, 22.442], [6.917, 2.352, 20.974], [2.766, 9.436, 18.809], [4.726, 7.234, 17.381], [9.309, 9.513, 18.424], [1.208, 9.057, 12.585], [2.187, 6.589, 15.82], [10.049, 4.345, 16.966], [4.668, 9.873, 17.122], [7.417, 3.963, 16.743], [8.353, 2.351, 22.502], [5.541, 5.85, 22.435], [0.293, 2.348, 22.445], [2.781, 4.097, 20.686], [3.791, 1.875, 15.868], [0.115, 1.391, 13.38], [8.644, 6.309, 12.831], [8.816, 3.954, 14.801], [8.328, 7.41, 10.155], [1.385, 7.106, 13.622], [4.937, 0.972, 14.561], [6.239, 8.491, 12.589], [8.137, 2.072, 13.325], [0.779, 9.081, 17.477], [2.096, 3.968, 16.899], [3.697, 4.312, 14.611]]}, "run_times": ["melt and quench of 2 cells with the learned potential PET-MAD, 64 runs (156 atoms): 2,071 to 7,393 s each on 4 vCPUs (AMD EPYC, Intel Xeon).", "r²SCAN relaxation, 126 runs (156 atoms): 105 to 1,042 s each on 16 vCPUs (AMD EPYC, Intel Xeon).", "HSE06 single point, 4 runs (156 atoms): 309 to 415 s each on 16 vCPUs (AMD EPYC)."]}